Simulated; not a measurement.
{"formula": "CrPd12Zn3", "space_group": "P4/mmm", "property": "electric field gradients and quadrupole couplings", "method": {"name": "r²SCAN", "program": "our DFT code", "known_error": "In our tests on 74 crystals, none a known magnet or with a U, 83 quadrupole couplings lay typically 10% from the measured ones, but small ones can be far off, and in four salts with nearly degenerate d orbitals Fe's Mössbauer splittings were mostly 1.6 to 3 times too large."}, "notes": ["The gradients are for atoms at rest. Vzz is the tensor's principal value of largest size. A coupling is the size of eQVzz/h, for the isotope's tabulated quadrupole moment Q (Stone, IAEA, INDC(NDS)-0833, 2021). A site's number counts its element's sites in the structure's order.", "The gradients are those of the magnetic state, whose order, uneven filling of the orbitals or slight distortion can give a site a gradient or an asymmetry that the structure's symmetry forbids. Where it makes a site's atoms differ, the largest is given. An NQR line leaves out the hyperfine field of that order, which would split it.", "The remaining notes are on the crystal's structure and ground state.", "r²SCAN puts the magnetic metals Cr, Fe and Co too low in energy beside many of their compounds, so one that has been made can seem unstable, most of all where that element is among its competing phases.", "r²SCAN can give a metal moments that are too large, or that the real one lacks, and can choose the wrong order."], "caution": "Some of these results are doubtful; see the notes after them.", "structure": {"cell": {"a": 3.867, "c": 15.585}, "sites": [["Cr", "1a", 0, 0, 0], ["Pd", "1c", 0.5, 0.5, 0], ["Pd", "1d", 0.5, 0.5, 0.5], ["Pd", "2h", 0.5, 0.5, 0.2497], ["Pd", "4i", 0, 0.5, 0.1253], ["Pd", "4i", 0, 0.5, 0.3753], ["Zn", "1b", 0, 0, 0.5], ["Zn", "2g", 0, 0, 0.2519]], "relaxed_in": "r²SCAN", "starting_structure": "a calculated one from the Alexandria database"}, "values": {"sites": {"Cr": {"Vzz_1e21_V_per_m2": 0.78, "asymmetry": 0.0, "isotope": "53Cr", "quadrupole_coupling_size_MHz": 2.84, "highest_NQR_line_MHz": 1.42}, "Pd1": {"Vzz_1e21_V_per_m2": -4.14, "asymmetry": 0.0, "isotope": "105Pd", "quadrupole_coupling_size_MHz": 66.0, "highest_NQR_line_MHz": 19.8}, "Pd2": {"Vzz_1e21_V_per_m2": -1.31, "asymmetry": 0.0, "isotope": "105Pd", "quadrupole_coupling_size_MHz": 20.8, "highest_NQR_line_MHz": 6.25}, "Pd3": {"Vzz_1e21_V_per_m2": -1.65, "asymmetry": 0.0, "isotope": "105Pd", "quadrupole_coupling_size_MHz": 26.4, "highest_NQR_line_MHz": 7.91}, "Pd4": {"Vzz_1e21_V_per_m2": -2.58, "asymmetry": 0.25, "isotope": "105Pd", "quadrupole_coupling_size_MHz": 41.1, "highest_NQR_line_MHz": 12.2}, "Pd5": {"Vzz_1e21_V_per_m2": -0.75, "asymmetry": 0.93, "isotope": "105Pd", "quadrupole_coupling_size_MHz": 11.9, "highest_NQR_line_MHz": 3.19}, "Zn1": {"Vzz_1e21_V_per_m2": -0.08, "asymmetry": 0.0, "Vzz_axis": "along c", "isotope": "67Zn", "quadrupole_coupling_size_MHz": 0.225, "highest_NQR_line_MHz": 0.067}, "Zn2": {"Vzz_1e21_V_per_m2": 0.11, "asymmetry": 0.0, "Vzz_axis": "along c", "isotope": "67Zn", "quadrupole_coupling_size_MHz": 0.313, "highest_NQR_line_MHz": 0.094}}}, "ground_state": {"method": "r²SCAN", "program": "our DFT code", "energy_above_hull_meV_per_atom": 32, "magnetic_order": "antiferromagnetic"}, "notes_on_the_results": {"notes": ["At Zn2, a coarser mesh of k-points changes the gradient by 20%.", "The gradient at Pd1, Pd2, Pd3, Pd4 and Pd5 is what is left of large parts that cancel. In our repeats of gradients over 0.3 × 10²¹ V/m² that passed our other checks, our DFT code's and VASP's sizes differed by over a quarter at 3 of 36 sites of Pd and 12 of 55 of Pt.", "At Cr, Pd1, Pd2, Pd3, Pd4 and Pd5, a coarser mesh of k-points may change the gradient by up to a quarter, or by 0.04 × 10²¹ V/m² where it is small.", "Where the asymmetry is near 1, Vzz's sign and axis say little."]}, "run_times": {"this_property": ["Our DFT code, r²SCAN single point with electric field gradients, 2 runs (32 atoms, spin-polarised): 2.2 min (128 k-points) and 2.8 min (256 k-points) on 16 vCPUs (Intel Xeon)."]}}